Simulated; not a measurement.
{"fragment": "ring-C5", "formula": "C5", "abbreviations": {"ring-C5": "a ring of bare carbon atoms, C5"}, "face": "Mo(321)", "about": "Part of a survey of atoms and small clusters of C, B, Si and P, some with N or O, which a precursor or co-reactant might leave in the thermal atomic layer deposition of Mo on itself. The slab was cut from the crystal at rev-vdW-DF2's lattice (a = 3.149 Å), and is 8.2 Å thick, with its lowest 45% of atoms held. It has narrow (110) terraces, between close-packed steps. In rev-vdW-DF2's tests of this slab with Cl, CO and an adatom, a finer k-mesh than the energies' moved an energy of adsorption by up to 0.02 eV (0.9%), a wider cell (where the site was the same) by 0.010 eV (0.5%), and more held layers by 0.007 eV (0.4%), where the percentages are of those energies' mean size.", "method": "Plane-wave PAW DFT. rev-vdW-DF2 made the structures and vibrations, from starts that learned potentials proposed, and r²SCAN+rVV10, optB88-vdW and RPBE are single points on those structures. optB88-vdW is close kin to rev-vdW-DF2, so their agreement shows little, and RPBE has no dispersion, so it binds large fragments too weakly. A star marks what is adsorbed. Each fragment is alone in its cell on a clean face, where a film that grows is crowded and rough. Energies are electronic, with no zero-point energy unless they say so. The slab is Mo66, with its lowest 30 atoms held, in a cell of 1.11 nm² by 22.5 Å, with a dipole correction. Its k-mesh is 2×2 shifted for structures and 3×3 for energies, which are extrapolated from a Gaussian smearing of 0.2 eV. Each energy had a search for lower electronic states. rev-vdW-DF2's also tested for a magnet, and the other methods have spin only where it found one. Free molecules and solids were relaxed in rev-vdW-DF2 too, in cells and meshes of their own, and each method has one cutoff for them and the slab. Atoms count as bonded within 1.22 times the sum of their covalent radii plus 0.1 Å, and hollows of different stacking aren't told apart. Wavenumbers are with the slab held still, so by the reduced mass the stretch of a bond to one of its atoms is too low, by up to about half where that atom is much the lighter.", "search": "The learned potential PET-MAD relaxed 112 starts, which were made by docking it at random sites. It then tried 96 changes to the lowest. Another learned potential relaxed 144 more starts. DFT relaxed 2 of the proposed structures.", "known_errors": ["Against 9 binding energies of H, O and small molecules on Ru, Rh and Ir, derived from measurements, the mean absolute error was 0.33 eV (29% of the mean size) in rev-vdW-DF2, 0.49 (43%) in r²SCAN+rVV10, 0.33 (29%) in optB88-vdW and 0.29 (25%) in RPBE. In rev-vdW-DF2, all of them were too strong. RPBE's error is mostly that of NH₃ and two alkanes, which it binds too weakly or not at all. In rev-vdW-DF2, 7 differences between them of over 0.2 eV (0.61 on average) were 25% off, and 100% had the right sign. So rev-vdW-DF2 missed our pass mark (0.2 eV and 25%, with differences under 50% off and 85% right in sign). Trends between faces are barely tested. No measured case had a halogen, a precursor or a large ligand, or was on Mo or a compound.", "No measured case had B, Si, P, a bare cluster or a C–C scission, and the error in an energy of formation grows with each atom.", "A random 75 early fragments were searched again, about three times as hard and from another seed. In rev-vdW-DF2 that found a state over 0.1 eV lower (3% of a mean formation energy) in 6 of them, by at most 0.8 eV. The larger ones among them had had about 50 to 65 starts on PET-MAD, where later ones have 112."], "first_starts_that_became_something_else_on_PET-MAD": {"CCCCC*": 32, "[C]1[C][C]2[C][C]12*": 2}, "formation_energy_eV": {"reaction": "5 CH4(g) → ring-C5* + 10 H2(g)", "rev-vdW-DF2": 7.25, "r²SCAN+rVV10": 8.01, "optB88-vdW": 7.53, "RPBE": 8.88, "range": "1.63 eV, 21% of their mean size (0.76 eV without RPBE)", "signs": "agree"}, "formation_energy_per_atom_eV": {"rev-vdW-DF2": 1.45, "r²SCAN+rVV10": 1.6, "optB88-vdW": 1.51, "RPBE": 1.78}, "in_rev-vdW-DF2": {"bonded": "C to 3 Mo (×4); C to 2 Mo", "bonds_to_the_slab_Å": {"C1–Mo(s)": [2.18, 2.29, 2.34], "C2–Mo(s)": [2.19, 2.29, 2.61], "C3–Mo(s)": [2.15, 2.23], "C4–Mo(s)": [2.18, 2.3, 2.4], "C5–Mo(s)": [2.2, 2.24, 2.26]}, "own_bonds_Å": {"C1–C2": 1.49, "C2–C3": 1.52, "C3–C4": 1.5, "C1–C5": 1.48, "C4–C5": 1.49}, "bader_charge_e": -2.51, "bader_charges_e": {"C1": -0.54, "C2": -0.47, "C3": -0.41, "C4": -0.53, "C5": -0.55}, "work_function_eV": {"clean": 4.45, "with_it": 4.66}, "d_band_centre_of_the_bonded_atoms_when_clean_eV": -0.19, "largest_move_of_a_slab_atom_Å": 0.21, "wavenumbers_cm-1": "212 257 300 434 462 500 640 657 723 770 845 895 920 930 953", "poses_and_their_eV_above_it_on_the_structures_mesh": [["C to 3 Mo (×4); C to 2 Mo", 0.0], ["C to 3 Mo (×2); C to 4 Mo; C to 2 Mo (×2)", 0.32]], "structure_Å": "C1 0.00 0.00 0.49; C2 0.69 -1.32 0.51; C3 2.16 -1.07 0.85; C4 2.31 0.40 1.10; C5 0.98 1.03 0.90; Mo(s) -1.33 -0.44 -1.38; Mo(s) 1.64 0.01 -0.94; Mo(s) -0.40 1.98 -0.59; Mo(s) 0.68 -2.43 -1.49; Mo(s) -1.18 -3.08 0.05; Mo(s) 3.61 -1.91 -0.62; Mo(s) 4.46 0.52 0.03; Mo(s) 2.54 2.46 0.09"}, "run_times": ["a search for a fragment's poses with the learned potential PET-MAD (71 atoms): 516 s on 16 vCPUs (Intel Xeon).", "relaxations with a learned potential, and not DFT (71 atoms): 10 s on one shared H100.", "rev-vdW-DF2 relaxation of a slab, 3 runs (66 to 71 atoms): 29 to 206 s each on 16 vCPUs (AMD EPYC, Intel Xeon).", "rev-vdW-DF2 single point on a slab, with a search for lower electronic states, 3 runs (66 to 71 atoms): 15 to 348 s each on 16 vCPUs (AMD EPYC).", "r²SCAN+rVV10 single point on a slab, with a search for lower electronic states, 2 runs (66 to 71 atoms): 109 to 398 s each on 16 vCPUs (AMD EPYC, Intel Xeon).", "optB88-vdW single point on a slab, with a search for lower electronic states, 2 runs (66 to 71 atoms): 31 to 48 s each on 16 vCPUs (AMD EPYC).", "RPBE single point on a slab, with a search for lower electronic states, 2 runs (66 to 71 atoms): 29 to 75 s each on 16 vCPUs (AMD EPYC, Intel Xeon).", "rev-vdW-DF2 force constants of an adsorbate by finite differences in the DFT code (71 atoms): 360 s on 16 vCPUs (AMD EPYC)."]}